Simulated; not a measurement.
{"formula": "Pt4SnGe", "space_group": "C2/c", "property": "plasma frequency and Fermi velocity", "method": {"name": "r²SCAN", "program": "The DFT code and BoltzTraP2 26.3.1", "known_error": "In our tests on 28 metals, its plasma frequencies missed the measured ones by 13% in the median and were mostly too high, most of all in the magnets Fe and FeSn, at 1.7 and 2.6 times the measured."}, "notes": ["BoltzTraP2 interpolated the bands from 6039 irreducible k-points. The sums over the Fermi surface are at 300 K, without spin–orbit coupling. The plasma frequency is Drude's, unscreened. All electrons are taken to have one mean free path λ, which isn't calculated. Correlations that make electrons heavier are left out."], "values": {"plasma_frequency_eV": 5.23, "rms_fermi_velocity_1e5_m_per_s": 9.91, "resistivity_times_mean_free_path_1e-16_ohm_m2": 18.5, "lowest_plasma_frequency_eV": 4.62, "highest_plasma_frequency_eV": 5.54, "resistivity_times_mean_free_path_along_best_axis_1e-16_ohm_m2": 16.4, "resistivity_times_mean_free_path_along_worst_axis_1e-16_ohm_m2": 22.6}, "structure": {"cell": {"a": 14.437, "b": 4.166, "c": 7.096, "beta": 99.24}, "sites": [["Pt", "8f", 0.0787, 0.2046, 0.9407], ["Pt", "8f", 0.1911, 0.2634, 0.6466], ["Sn", "4e", 0, 0.2979, 0.25], ["Ge", "4c", 0.25, 0.25, 0]], "relaxed_in": "r²SCAN", "starting_structure": "a calculated one from the Alexandria database"}, "ground_state": {"method": "r²SCAN", "program": "dft", "energy_above_hull_meV_per_atom": 89, "magnetic_order": "none"}, "notes_on_the_results": {"notes": ["The plasma frequency is 5.54 eV at 21° from the normal to the ab plane, 5.49 along b and 4.62 at 3° from [10−1], with a root mean square of 5.23. On their own k-mesh, these sums have 0.19 states per eV and atom at the Fermi level.", "The resistivity times λ is 16.4 × 10⁻¹⁶ Ω m² at 23° from the normal to the ab plane, 17.5 along b and 22.6 along [10−1], with a harmonic mean of 18.5."]}, "run_times": {"this_property": ["r²SCAN single point with band energies, 17 runs (12 atoms, 225 k-points): from 11 s (bands at 112 k-points) to 76 s (bands at 863 k-points) on 16 vCPUs, summing to 11 min.", "BoltzTraP2, band interpolation and Boltzmann transport, 4 runs (12 atoms, 7 bands): from 11 s (112 irreducible k-points) to 26 s (2,093 irreducible k-points) on 4 vCPUs (AMD EPYC), summing to 68 s.", "BoltzTraP2, band interpolation and Boltzmann transport (12 atoms, 7 bands, 6,039 irreducible k-points): 1.8 min on 32 vCPUs (Intel Xeon).", "Together these used 3.8 vCPU-hours."]}}